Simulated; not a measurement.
{"formula": "HoPdBi", "space_group": "F-43m", "property": "point defect", "of": {"defect": "interstitial H"}, "method": {"name": "HSE06 supercell at one k-point, with the atoms held where r²SCAN left them after a search in PBEsol, and corrected for its size", "program": "VASP 6.6.1, with our DFT code for the band gap and the permittivities, and pydefect 0.10.1 for the correction", "known_error": "Hydrogen's levels were 0.09 eV from measured ones on average in eight semiconductors; those tests had no host whose gap r²SCAN closes."}, "notes": ["This method can miss carriers that trap themselves on low-spin Co in its oxides, so it may miss one on Pd here, and a shallow level may in truth be deep.", "A shallow level's depth isn't the hybrid's own, since the model takes its mass and permittivity from the study in r²SCAN.", "The remaining notes are on the crystal's structure and ground state.", "Ho is calculated as trivalent, with its 4f electrons held in the core, so their moment and levels are left out. Its PAW file is pslibrary's, regenerated with an added f projector that was set by agreement with VASP.", "The ground state's values with spin–orbit coupling are our DFT code's without it, plus the changes that VASP finds in r²SCAN, since our DFT code can't add it with our PAW files that hold 4f electrons in the core."], "caution": "Some of these results are doubtful; see the notes after them.", "structure": {"cell": {"a": 6.65}, "sites": [["Ho", "4a", 0, 0, 0], ["Pd", "4c", 0.25, 0.25, 0.25], ["Bi", "4b", 0.5, 0.5, 0.5]], "relaxed_in": "r²SCAN", "starting_structure": "a calculated one from the Materials Project"}, "values": {"host_band_gap_eV": 0.14, "stable_charges": [0, -1], "transition_levels": [{"charges": "0/-1", "above_valence_band_eV": 0.0, "below_conduction_band_eV": 0.14, "kind": "shallow acceptor"}]}, "ground_state": {"method": "r²SCAN", "program": "our DFT code", "energy_above_hull_meV_per_atom": 0, "magnetic_order_without_4f_moments": "none"}, "notes_on_the_results": {"notes": ["Charges from +1 to −1 were calculated, in a supercell of 48 atoms whose images lie 11.5 Å apart. There, at one mean-value k-point, away from Γ, VASP relaxed eleven defect structures with PBEsol, and then, with r²SCAN, the best at each charge that the defect held. A relaxation stops, often at its first step in the second functional, once it is predicted to gain under 4 meV more in the first or 8 meV in the second, and that gain is counted. One that runs out of steps may have up to 50 meV left. The size correction (after Kumagai and Oba) uses a static permittivity of 20, from our DFT code's perturbation theory with r²SCAN. That functional gives this crystal next to no gap, so the permittivity is a rough one, from a coarse k-mesh that avoids the points of high symmetry.", "VASP then ran HSE06 on three of the defect's structures and on the perfect cell, with the atoms held. Those are the states that were stable in r²SCAN or might become so, and the hybrid hasn't tested any other charge. The valence-band top is the perfect cell's highest level, moved by r²SCAN's step from its k-point to the true top, and the gap of 0.1 eV is HSE06's by our DFT code. Spin–orbit coupling is left out, and may narrow that gap by up to about 1 eV. The 4f electrons of Ho are held in the core, so any band edge, level or trapping that they would bring is left out.", "As the Fermi level rises through the gap, the defect's charge goes from 0 to −1. (0/−1) is shallow: no deeper state of its hole was found, and a hydrogen-like model with a calculated band mass of 0.24 free-electron masses binds it by under 0.01 eV. No positive state was found to be stable in the gap (though the crossing (+1/−1) lies only 0.11 eV inside the valence band).", "Counting from the valence-band top, the study from r²SCAN's energies, in the same gap, has (0/−1) shallow, under 0.01 eV from the valence-band top by a hydrogen-like model.", "At a charge of −1, it has 4 Ho at 2.63 to 2.73 Å and 4 Bi at 2.93 to 3.00 Å.", "In HSE06 some of the charge is in a band at a charge of 0, so that state is left out.", "These further numbers aren't settled. A state at a charge of 0 isn't counted, since some of the charge is in a band. If it is counted, then by HSE06's own states, at +1, 0 and −1, (0/−1) lies 0.39 eV inside the valence band. The energy of so spread an electron depends on the cell. At its one k-point, the perfect crystal's lowest empty level lies 0.26 eV above the conduction-band bottom, and the electron gains up to 0.11 eV by exchange with itself.", "Only its likeliest places were calculated, so a lower one may have been missed. With so narrow a gap in r²SCAN the bands are far from parabolic, so the band mass is rough, and so is a shallow level's depth. Only the nearest neighbours are listed, so longer bonds may be left out.", "In r²SCAN the crystal's bands meet or nearly do, so its step to the valence-band top is rough.", "The remaining notes are on the crystal's structure and ground state.", "The ground state's bands, in r²SCAN, touch or overlap only slightly, and that functional can close a real gap."]}, "run_times": {"this_property": ["Our DFT code, r²SCAN single point, 2 runs (3 atoms): 5 s (5×5×5 k-mesh) and 10 s (14×14×14 k-mesh) on 4 vCPUs (AMD EPYC).", "Our DFT code, HSE06 single point (3 atoms, 6×6×6 k-mesh): 10 s on 16 vCPUs (AMD EPYC).", "Our DFT code, HSE06 single point with band energies, 3 runs (3 atoms, 6×6×6 k-mesh, bands at 2 k-points): 25 to 27 s each on 16 vCPUs (AMD EPYC), summing to 77 s.", "Our DFT code, r²SCAN single point with band energies (3 atoms, 6×6×6 k-mesh, bands at 4 k-points): 7 s on 4 vCPUs (AMD EPYC).", "Our DFT code, r²SCAN DFPT permittivity and Born charges with their ground state (3 atoms, 5×5×5 k-mesh): 34 s on 4 vCPUs (AMD EPYC).", "Our DFT code, r²SCAN DFPT Γ-point phonons with their ground state (3 atoms, 5×5×5 k-mesh): 57 s on 4 vCPUs (AMD EPYC).", "pydefect, finite-size charge corrections, 13 runs: 1 to 2 s each on 4 vCPUs (AMD EPYC), summing to 24 s.", "Its runs, timed or not, include those on the perfect crystal, and the semilocal search for the defect's structures."]}}